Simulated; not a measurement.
{"material": "VZn₃ on SiGe(001)", "family": "metallic compounds on silicon and germanium", "design": {"semiconductor": "SiGe", "face": "(001)", "contact": "VZn3"}, "name": "VZn₃ on SiGe(001)", "semiconductor": "SiGe", "semiconductor_face": "(001)", "contact": "VZn3", "contact_structure": "relaxed from COD 1527225", "contact_space_group": "Pm-3m", "spin": "none, so any magnetic order is left out", "terminating_element": null, "segregated_element": null, "method": "Periodic cells of alternating semiconductor and contact, each with two interfaces and its own orientation of the contact, which takes the strain. The learned potential PET-MAD chose each cell's endings and arrangement. Our DFT code then relaxed all but the semiconductor's middle in r²SCAN (PAW, 480 eV). A barrier joins r²SCAN's Fermi level to the bulk's HSE06 band edges through the electrostatic potential in that middle, with spin–orbit coupling in the valence edge. It and the interface energy are means of the cell's two interfaces. The interface energy is against the bulk semiconductor and the strained contact, whose strain energy is the learned potential's, at the chemical potentials given, which are in the middle of any range that is left free, and against the pure element for any added atoms. That with no reservoir has each cell at the potentials that favour it least, of those that the two crystals allow. A relaxation has settled once its forces are under 0.12 eV/Å and the next step promises under 0.03 eV, or once they are under 0.35 eV/Å and two steps have gained under 0.03 eV.", "check_against_measurements": {"summary": "This method failed its comparison with measurements on such contacts. Against published barriers of 12 compound contacts on Si and Ge, half of them sputtered nitrides and most with one reading, it was 0.30 eV off (root mean square). The difference between two contacts was 0.36 eV off, which is worse than the 0.26 eV of predicting none, and had the right sign in only 7 of 18 pairs that differ by 0.2 eV or more. Three of the nitrides, including the worst miss, had an amorphous layer at the interface, which the calculation lacks, but it fails without them too. SiGe and interface energies are unchecked. So these values are this method's, and aren't known to be a real contact's.", "properties": {}}, "notes": ["every interface is clean and at 0 K; the search lets the outer 3 to 4 Å of each crystal mix, which for a reactive metal can take up most or all of the contact, as that may be only 11 Å thick", "the search is short and can miss the lowest arrangement, and the barriers have no image lowering or band bending", "the k-mesh is shifted to leave out the zone's centre, so states at a band's very edge aren't sampled; a negative barrier means that the Fermi level lies in the band, and its size is rough", "VASP supplied the band edges' small steps from the k-mesh to the true extrema, and the spin–orbit shift", "SiGe is an ordered crystal, which stands for the alloy with equal parts"], "caution": "Some of these results are doubtful; see the notes after them.", "electron_barrier_eV": 0.68, "hole_barrier_eV": 0.35, "hse06_band_gap_eV": 1.03, "interface_energy_J_per_m2": 0.98, "interface_energy_with_no_reservoir_J_per_m2": 1.0, "values_are": "means over the cells", "cells_without_a_result": 0, "barrier_standard_error_eV": 0.09, "barrier_standard_error_is": "from these cells' scatter", "chemical_potentials_against_the_elements_eV": {"Si": 0.01, "Ge": 0.01, "V": -0.18, "Zn": -0.05}, "cells": [{"contact_face": "(111)", "contact_strains_percent": [3.7, -0.2], "area_angstrom2": 76.9, "formula": "Ge41Si44V21Zn65", "electron_barrier_eV": 0.66, "hole_barrier_eV": 0.37, "interface_energy_J_per_m2": 0.94, "rough_electron_barriers_at_the_semiconductors_upper_and_lower_faces_from_the_field_in_its_middle_eV": [0.6, 0.72], "k_mesh": [6, 2, 1], "largest_force_eV_per_angstrom": 0.042, "relaxation_settled": true, "thickest_mixed_layer_angstrom": 2.3, "contact_atoms": 86, "contact_atoms_over_3.6_angstrom_from_the_semiconductors": 57, "structure_from_the_learned_potential": {"lattice_angstrom": [[3.921, 3.921, 0.0], [-11.762, 7.841, 0.0], [2.256, 1.437, 39.283]], "species": ["Zn", "Zn", "Zn", "Zn", "Zn", "V", "V", "Zn", "Zn", "Zn", "Zn", "V", "V", "V", "Si", "Zn", "Zn", "Zn", "Zn", "Zn", "Zn", "Zn", "Zn", "V", "Si", "Si", "Si", "Si", "Zn", "Zn", "Ge", "Ge", "Ge", "Ge", "Ge", "Si", "Si", "Si", "Si", "Si", "Ge", "Ge", "Ge", "Ge", "Ge", "Si", "Si", "Si", "Si", "Si", "Ge", "Ge", "Ge", "Ge", "Ge", "Si", "Si", "Si", "Si", "Si", "Ge", "Ge", "Ge", "Ge", "Ge", "Si", "Si", "Si", "Si", "Si", "Ge", "Ge", "Ge", "Ge", "Ge", "Si", "Si", "Si", "Si", "Si", "Ge", "Ge", "Ge", "Ge", "Ge", "Si", "Si", "Si", "Si", "Si", "Ge", "Ge", "Ge", "Ge", "Ge", "Si", "Si", "Si", "Si", "Si", "Ge", "Ge", "Ge", "Ge", "Ge", "Si", "Ge", "Si", "Si", "Si", "Zn", "V", "Zn", "Zn", "Zn", "Zn", "Zn", "Zn", "Zn", "Zn", "V", "Zn", "V", "Zn", "V", "Zn", "V", "Zn", "Zn", "V", "Zn", "Zn", "Zn", "Zn", "Zn", "V", "V", "V", "Zn", "Zn", "Zn", "Zn", "Zn", "Zn", "Zn", "Zn", "Zn", "V", "V", "V", "Zn", "Zn", "Zn", "Zn", "Zn", "Zn", "Zn", "Zn", "Zn", "V", "V", "V", "Zn", "Zn", "Zn", "Zn", "Zn", "Zn", "Zn", "Zn", "Zn"], "cartesian_positions_angstrom": [[-6.343, 4.492, -16.12], [-5.032, 9.069, -16.095], [-7.03, 7.068, -16.041], [-1.774, 5.727, -16.018], [-3.721, 3.817, -15.986], [-9.641, 7.722, -15.999], [0.834, 5.153, -15.966], [-7.683, 9.695, -15.938], [-0.45, 0.567, -15.901], [1.472, 2.496, -15.89], [-1.102, 3.162, -15.866], [-4.369, 6.437, -15.968], [-1.452, 7.324, -13.981], [-6.4, 8.454, -13.955], [-3.941, 7.887, -13.972], [1.913, 4.026, -13.865], [-5.931, 5.915, -13.878], [-8.511, 6.582, -13.814], [-7.098, 11.12, -13.725], [-9.126, 9.165, -13.715], [-3.262, 5.305, -13.744], [-2.654, 2.703, -13.707], [-0.746, 4.704, -13.689], [-0.006, 2.021, -13.574], [-4.204, 3.776, -11.86], [-7.57, 7.991, -11.847], [3.24, 3.991, -11.759], [0.678, 3.818, -11.725], [-2.724, 7.786, -11.739], [-5.134, 7.964, -11.72], [-3.948, 5.818, -10.516], [-7.813, 5.961, -10.496], [0.001, 1.944, -10.407], [0.082, 5.805, -10.413], [-7.926, 9.879, -10.397], [-1.97, 5.836, -9.102], [-5.872, 9.863, -9.087], [-5.877, 5.887, -9.049], [-1.942, 2.017, -8.988], [-9.826, 9.746, -8.979], [-1.967, 7.819, -7.679], [-5.868, 7.871, -7.677], [1.958, 3.923, -7.646], [-1.965, 3.955, -7.6], [-9.795, 7.816, -7.585], [-0.013, -0.007, -6.235], [-3.918, 7.843, -6.262], [-7.812, 7.844, -6.244], [0.008, 3.93, -6.237], [-3.944, 3.919, -6.247], [0.0, 1.96, -4.852], [-7.841, 5.881, -4.852], [-7.841, 9.802, -4.852], [0.0, 5.881, -4.852], [-3.921, 5.881, -4.852], [-5.881, 9.802, -3.465], [-1.96, 5.881, -3.465], [-5.881, 5.881, -3.465], [1.96, 1.96, -3.465], [-1.96, 1.96, -3.465], [-9.802, 7.841, -2.079], [-5.881, 3.921, -2.079], [-5.881, 7.841, -2.079], [1.96, 3.921, -2.079], [-1.96, 3.921, -2.079], [-3.921, 7.841, -0.693], [0.0, 3.921, -0.693], [-3.921, 3.921, -0.693], [-7.841, 7.841, -0.693], [0.0, 0.0, -0.693], [-7.841, 5.881, 0.693], [0.0, 5.881, 0.693], [-3.921, 5.881, 0.693], [-7.841, 9.802, 0.693], [0.0, 1.96, 0.693], [-1.96, 5.881, 2.079], [1.96, 1.96, 2.079], [-1.96, 1.96, 2.079], [-5.881, 5.881, 2.079], [-5.881, 9.802, 2.079], [-5.881, 3.921, 3.465], [1.96, 3.921, 3.465], [-1.96, 3.921, 3.465], [-5.881, 7.841, 3.465], [-9.802, 7.841, 3.465], [0.0, 3.921, 4.852], [-7.841, 7.841, 4.852], [0.0, 0.0, 4.852], [-3.921, 3.921, 4.852], [-3.921, 7.841, 4.852], [-0.038, 5.879, 6.227], [-7.841, 9.797, 6.196], [0.005, 1.948, 6.252], [-3.874, 5.886, 6.268], [-7.855, 5.887, 6.283], [-2.01, 1.898, 7.58], [-9.751, 9.768, 7.608], [-5.841, 5.971, 7.646], [-5.956, 9.81, 7.648], [-1.929, 5.898, 7.734], [1.986, 3.868, 9.0], [-1.928, 3.786, 9.011], [-9.841, 7.855, 9.028], [-5.773, 4.065, 9.098], [-5.928, 7.906, 9.113], [-0.068, 0.492, 10.37], [0.086, 3.104, 10.374], [-7.936, 7.372, 10.437], [-4.047, 8.748, 10.489], [-3.782, 4.036, 10.544], [-2.894, 6.348, 10.653], [2.119, 3.692, 12.278], [-6.991, 10.784, 12.328], [-8.982, 8.9, 12.352], [-6.354, 8.244, 12.413], [-2.504, 2.359, 12.42], [-0.556, 4.372, 12.476], [-5.738, 5.599, 12.542], [-1.17, 6.862, 12.536], [0.188, 1.676, 12.53], [-8.28, 6.229, 12.541], [-3.814, 7.543, 12.641], [-3.202, 4.957, 12.688], [-8.514, 10.394, 14.541], [-10.452, 8.404, 14.622], [-1.34, 1.2, 14.584], [-5.305, 7.086, 14.69], [0.654, 3.198, 14.596], [-7.884, 7.776, 14.635], [-0.048, 5.781, 14.686], [-5.942, 9.715, 14.645], [-1.98, 3.787, 14.675], [-7.249, 5.137, 14.719], [-4.663, 4.447, 14.74], [-2.667, 6.446, 14.764], [-0.871, 2.697, 16.8], [-7.441, 9.267, 16.793], [-2.209, 7.942, 16.874], [-3.495, 3.357, 16.841], [1.733, 2.076, 16.777], [-4.836, 8.598, 16.831], [1.086, 4.668, 16.806], [-9.391, 7.302, 16.814], [-4.176, 5.981, 16.853], [-1.535, 5.308, 16.845], [3.692, 4.026, 16.784], [-6.792, 6.647, 16.836], [2.186, 3.564, 18.978], [-8.285, 6.172, 18.98], [-3.045, 4.864, 18.984], [-0.42, 4.196, 18.981], [-6.979, 10.761, 18.979], [-5.67, 5.521, 18.981], [0.229, 1.601, 18.984], [-6.339, 8.154, 18.967], [-1.07, 6.812, 18.987], [-2.375, 2.243, 18.982], [-8.943, 8.8, 18.976], [-3.704, 7.482, 18.98], [-10.444, 8.334, 21.181], [-5.211, 7.034, 21.079], [0.047, 5.683, 21.146], [-1.277, 1.134, 21.176], [-7.85, 7.685, 21.118], [-2.564, 6.372, 21.117], [-8.482, 10.3, 21.157], [-7.163, 5.053, 21.12], [-1.924, 3.748, 21.133], [0.698, 3.098, 21.182], [-5.872, 9.651, 21.133], [-4.549, 4.39, 21.12]]}, "structure_relaxed_in_r2scan": {"lattice_angstrom": [[3.921, 3.921, 0.0], [-11.762, 7.841, 0.0], [2.252, 1.451, 39.264]], "species": ["Zn", "Zn", "Zn", "Zn", "Zn", "V", "V", "Zn", "Zn", "Zn", "Zn", "V", "V", "V", "Si", "Zn", "Zn", "Zn", "Zn", "Zn", "Zn", "Zn", "Zn", "V", "Si", "Si", "Si", "Si", "Zn", "Zn", "Ge", "Ge", "Ge", "Ge", "Ge", "Si", "Si", "Si", "Si", "Si", "Ge", "Ge", "Ge", "Ge", "Ge", "Si", "Si", "Si", "Si", "Si", "Ge", "Ge", "Ge", "Ge", "Ge", "Si", "Si", "Si", "Si", "Si", "Ge", "Ge", "Ge", "Ge", "Ge", "Si", "Si", "Si", "Si", "Si", "Ge", "Ge", "Ge", "Ge", "Ge", "Si", "Si", "Si", "Si", "Si", "Ge", "Ge", "Ge", "Ge", "Ge", "Si", "Si", "Si", "Si", "Si", "Ge", "Ge", "Ge", "Ge", "Ge", "Si", "Si", "Si", "Si", "Si", "Ge", "Ge", "Ge", "Ge", "Ge", "Si", "Ge", "Si", "Si", "Si", "Zn", "V", "Zn", "Zn", "Zn", "Zn", "Zn", "Zn", "Zn", "Zn", "V", "Zn", "V", "Zn", "V", "Zn", "V", "Zn", "Zn", "V", "Zn", "Zn", "Zn", "Zn", "Zn", "V", "V", "V", "Zn", "Zn", "Zn", "Zn", "Zn", "Zn", "Zn", "Zn", "Zn", "V", "V", "V", "Zn", "Zn", "Zn", "Zn", "Zn", "Zn", "Zn", "Zn", "Zn", "V", "V", "V", "Zn", "Zn", "Zn", "Zn", "Zn", "Zn", "Zn", "Zn", "Zn"], "cartesian_positions_angstrom": [[-6.349, 4.497, -16.091], [-5.05, 9.059, -16.085], [-7.035, 7.062, -16.034], [-1.769, 5.732, -16.0], [-3.724, 3.822, -15.976], [-9.639, 7.721, -15.97], [0.849, 5.165, -15.912], [-7.678, 9.7, -15.933], [-0.444, 0.57, -15.888], [1.48, 2.503, -15.879], [-1.104, 3.171, -15.864], [-4.378, 6.434, -15.941], [-1.454, 7.34, -13.956], [-6.407, 8.47, -13.925], [-3.947, 7.906, -13.981], [1.921, 4.016, -13.841], [-5.929, 5.929, -13.822], [-8.507, 6.598, -13.815], [-7.102, 11.113, -13.695], [-9.121, 9.178, -13.724], [-3.263, 5.326, -13.738], [-2.659, 2.72, -13.687], [-0.746, 4.711, -13.668], [-0.005, 2.034, -13.528], [-4.21, 3.792, -11.85], [-7.556, 7.985, -11.831], [3.218, 4.005, -11.735], [0.686, 3.801, -11.7], [-2.725, 7.788, -11.739], [-5.133, 7.929, -11.704], [-3.953, 5.828, -10.495], [-7.812, 5.945, -10.483], [0.006, 1.941, -10.387], [0.082, 5.807, -10.426], [-7.934, 9.873, -10.4], [-1.964, 5.836, -9.088], [-5.88, 9.859, -9.076], [-5.883, 5.875, -9.028], [-1.949, 2.003, -8.985], [-9.817, 9.751, -8.961], [-1.959, 7.814, -7.668], [-5.878, 7.867, -7.674], [1.954, 3.923, -7.637], [-1.965, 3.943, -7.604], [-9.798, 7.818, -7.583], [-0.013, -0.009, -6.234], [-3.92, 7.841, -6.262], [-7.818, 7.841, -6.242], [0.004, 3.931, -6.236], [-3.938, 3.919, -6.244], [0.0, 1.96, -4.852], [-7.841, 5.881, -4.852], [-7.841, 9.802, -4.852], [0.0, 5.881, -4.852], [-3.921, 5.881, -4.852], [-5.881, 9.802, -3.465], [-1.96, 5.881, -3.465], [-5.881, 5.881, -3.465], [1.96, 1.96, -3.465], [-1.96, 1.96, -3.465], [-9.802, 7.841, -2.079], [-5.881, 3.921, -2.079], [-5.881, 7.841, -2.079], [1.96, 3.921, -2.079], [-1.96, 3.921, -2.079], [-3.921, 7.841, -0.693], [0.0, 3.921, -0.693], [-3.921, 3.921, -0.693], [-7.841, 7.841, -0.693], [0.0, 0.0, -0.693], [-7.841, 5.881, 0.693], [0.0, 5.881, 0.693], [-3.921, 5.881, 0.693], [-7.841, 9.802, 0.693], [0.0, 1.96, 0.693], [-1.96, 5.881, 2.079], [1.96, 1.96, 2.079], [-1.96, 1.96, 2.079], [-5.881, 5.881, 2.079], [-5.881, 9.802, 2.079], [-5.881, 3.921, 3.465], [1.96, 3.921, 3.465], [-1.96, 3.921, 3.465], [-5.881, 7.841, 3.465], [-9.802, 7.841, 3.465], [0.0, 3.921, 4.852], [-7.841, 7.841, 4.852], [0.0, 0.0, 4.852], [-3.921, 3.921, 4.852], [-3.921, 7.841, 4.852], [-0.028, 5.88, 6.222], [-7.84, 9.799, 6.198], [0.01, 1.948, 6.247], [-3.881, 5.881, 6.261], [-7.863, 5.891, 6.281], [-2.0, 1.909, 7.568], [-9.755, 9.766, 7.605], [-5.847, 5.969, 7.625], [-5.956, 9.814, 7.654], [-1.925, 5.88, 7.709], [1.985, 3.879, 8.981], [-1.944, 3.781, 9.02], [-9.828, 7.861, 9.048], [-5.782, 4.058, 9.061], [-5.903, 7.894, 9.106], [-0.079, 0.477, 10.351], [0.096, 3.1, 10.365], [-7.907, 7.327, 10.43], [-4.027, 8.732, 10.474], [-3.814, 4.076, 10.528], [-2.855, 6.363, 10.662], [2.121, 3.688, 12.222], [-6.986, 10.769, 12.309], [-8.975, 8.886, 12.35], [-6.338, 8.258, 12.402], [-2.501, 2.357, 12.445], [-0.572, 4.38, 12.454], [-5.716, 5.596, 12.494], [-1.157, 6.871, 12.541], [0.169, 1.676, 12.505], [-8.28, 6.229, 12.558], [-3.812, 7.55, 12.633], [-3.194, 4.945, 12.655], [-8.509, 10.395, 14.541], [-10.452, 8.42, 14.572], [-1.337, 1.206, 14.581], [-5.308, 7.096, 14.664], [0.654, 3.204, 14.583], [-7.874, 7.78, 14.633], [-0.051, 5.777, 14.675], [-5.939, 9.727, 14.644], [-1.976, 3.79, 14.672], [-7.235, 5.13, 14.703], [-4.658, 4.453, 14.73], [-2.673, 6.438, 14.748], [-0.871, 2.704, 16.793], [-7.438, 9.271, 16.79], [-2.212, 7.937, 16.857], [-3.498, 3.355, 16.84], [1.73, 2.079, 16.768], [-4.831, 8.602, 16.817], [1.086, 4.668, 16.8], [-9.392, 7.313, 16.795], [-4.172, 5.977, 16.844], [-1.54, 5.312, 16.837], [3.691, 4.031, 16.772], [-6.787, 6.648, 16.819], [2.185, 3.571, 18.975], [-8.291, 6.185, 18.963], [-3.046, 4.865, 18.991], [-0.42, 4.202, 18.98], [-6.979, 10.767, 18.97], [-5.673, 5.524, 18.972], [0.225, 1.606, 18.977], [-6.334, 8.154, 18.959], [-1.079, 6.82, 18.984], [-2.378, 2.25, 18.981], [-8.944, 8.807, 18.968], [-3.71, 7.484, 18.972], [-10.447, 8.343, 21.174], [-5.22, 7.033, 21.084], [0.04, 5.696, 21.143], [-1.279, 1.144, 21.176], [-7.849, 7.696, 21.115], [-2.57, 6.382, 21.121], [-8.488, 10.307, 21.16], [-7.178, 5.064, 21.107], [-1.92, 3.754, 21.141], [0.691, 3.103, 21.178], [-5.881, 9.657, 21.124], [-4.554, 4.398, 21.122]]}}, {"contact_face": "(100)", "contact_strains_percent": [3.7, 3.7], "area_angstrom2": 61.5, "formula": "Ge32Si33V17Zn50", "electron_barrier_eV": 0.49, "hole_barrier_eV": 0.55, "interface_energy_J_per_m2": 0.84, "rough_electron_barriers_at_the_semiconductors_upper_and_lower_faces_from_the_field_in_its_middle_eV": [0.39, 0.58], "depth_of_the_deepest_atom_whose_bonding_differs_from_the_bulks_angstrom": 4.1, "k_mesh": [4, 4, 1], "largest_force_eV_per_angstrom": 0.081, "relaxation_settled": true, "thickest_mixed_layer_angstrom": 1.7, "contact_atoms": 67, "contact_atoms_over_3.6_angstrom_from_the_semiconductors": 40, "structure_from_the_learned_potential": {"lattice_angstrom": [[7.841, 0.0, 0.0], [0.0, 7.841, 0.0], [3.912, -0.009, 37.093]], "species": ["Zn", "Zn", "Zn", "Zn", "V", "V", "V", "V", "Si", "Zn", "Zn", "Zn", "Zn", "Zn", "Zn", "Zn", "Si", "Si", "Zn", "Zn", "Ge", "Ge", "Ge", "Ge", "Si", "Si", "Si", "Si", "Ge", "Ge", "Ge", "Ge", "Si", "Si", "Si", "Si", "Ge", "Ge", "Ge", "Ge", "Si", "Si", "Si", "Si", "Ge", "Ge", "Ge", "Ge", "Si", "Si", "Si", "Si", "Ge", "Ge", "Ge", "Ge", "Si", "Si", "Si", "Si", "Ge", "Ge", "Ge", "Ge", "Si", "Si", "Si", "Si", "Ge", "Ge", "Ge", "Ge", "Si", "Si", "Si", "Si", "Ge", "Ge", "Ge", "Ge", "V", "Zn", "Si", "Si", "V", "V", "V", "V", "Zn", "Zn", "Zn", "Zn", "Zn", "Zn", "Zn", "Zn", "Zn", "Zn", "Zn", "Zn", "V", "V", "V", "V", "Zn", "Zn", "Zn", "Zn", "Zn", "Zn", "Zn", "Zn", "Zn", "Zn", "Zn", "Zn", "V", "V", "V", "V", "Zn", "Zn", "Zn", "Zn", "Zn", "Zn", "Zn", "Zn", "Zn", "Zn", "Zn", "Zn"], "cartesian_positions_angstrom": [[1.965, 1.995, -15.095], [1.963, 5.856, -15.092], [5.886, 2.031, -15.064], [5.886, 5.818, -15.062], [4.002, 7.842, -15.068], [7.766, 7.842, -15.067], [3.921, 3.925, -15.012], [0.005, 3.924, -15.012], [5.882, 7.844, -13.454], [1.962, 7.844, -13.417], [3.871, 1.924, -13.342], [0.061, 1.924, -13.34], [3.868, 5.923, -13.338], [0.057, 5.922, -13.337], [1.961, 3.92, -13.244], [5.882, 3.92, -13.236], [7.836, 3.924, -11.819], [3.93, 3.924, -11.82], [4.018, 7.845, -11.793], [7.745, 7.844, -11.794], [3.925, 1.962, -10.408], [3.926, 5.887, -10.408], [7.839, 5.886, -10.407], [7.839, 1.961, -10.408], [1.962, 5.868, -9.032], [1.961, 1.982, -9.032], [5.881, 5.857, -9.024], [5.882, 1.993, -9.024], [5.882, 7.845, -7.658], [1.961, 7.845, -7.651], [1.961, 3.924, -7.62], [5.881, 3.924, -7.607], [3.918, 3.922, -6.233], [3.924, 0.001, -6.254], [0.002, 3.922, -6.233], [-0.002, 0.001, -6.254], [3.921, 5.881, -4.852], [3.921, 1.96, -4.852], [0.0, 5.881, -4.852], [0.0, 1.96, -4.852], [5.881, 1.96, -3.465], [5.881, 5.881, -3.465], [1.96, 1.96, -3.465], [1.96, 5.881, -3.465], [5.881, 3.921, -2.079], [5.881, 0.0, -2.079], [1.96, 3.921, -2.079], [1.96, 0.0, -2.079], [0.0, 0.0, -0.693], [0.0, 3.921, -0.693], [3.921, 0.0, -0.693], [3.921, 3.921, -0.693], [0.0, 1.96, 0.693], [0.0, 5.881, 0.693], [3.921, 1.96, 0.693], [3.921, 5.881, 0.693], [1.96, 5.881, 2.079], [1.96, 1.96, 2.079], [5.881, 5.881, 2.079], [5.881, 1.96, 2.079], [1.96, 0.0, 3.465], [1.96, 3.921, 3.465], [5.881, 0.0, 3.465], [5.881, 3.921, 3.465], [3.921, 3.921, 4.852], [3.921, 0.0, 4.852], [7.841, 3.921, 4.852], [7.841, 0.0, 4.852], [3.921, 5.879, 6.213], [3.92, 1.959, 6.236], [7.841, 5.881, 6.247], [7.84, 1.959, 6.254], [1.985, 5.871, 7.631], [5.854, 5.877, 7.632], [5.865, 1.958, 7.698], [1.971, 1.955, 7.697], [1.977, 3.941, 9.2], [5.852, 7.806, 9.202], [5.853, 3.947, 9.201], [1.977, 7.805, 9.201], [3.916, 5.877, 9.216], [7.839, 5.875, 9.462], [7.834, 1.955, 9.64], [3.916, 1.955, 9.658], [3.913, 7.776, 10.979], [3.915, 3.972, 10.98], [7.836, 0.047, 11.062], [7.835, 3.862, 11.064], [5.846, 5.877, 11.207], [1.984, 5.875, 11.207], [1.97, 1.959, 11.332], [5.86, 1.958, 11.334], [7.836, 5.874, 12.93], [3.915, 5.874, 12.984], [5.866, 7.816, 12.97], [1.962, 7.816, 12.97], [5.867, 3.935, 12.972], [1.962, 3.935, 12.973], [3.915, 1.954, 13.008], [7.836, 1.954, 13.025], [7.834, 3.926, 14.787], [7.836, 7.823, 14.785], [3.916, 3.925, 14.794], [3.914, 7.824, 14.793], [1.948, 5.878, 14.776], [1.958, 1.955, 14.778], [5.882, 5.878, 14.775], [5.871, 1.956, 14.777], [7.833, 5.876, 16.597], [7.833, 1.952, 16.592], [3.918, 5.876, 16.6], [3.918, 1.953, 16.596], [1.953, 3.914, 16.593], [1.952, 7.837, 16.6], [5.875, 3.914, 16.598], [5.875, 7.837, 16.598], [7.835, 3.913, 18.4], [7.826, 7.836, 18.407], [3.915, 3.914, 18.4], [3.924, 7.836, 18.407], [1.954, 5.873, 18.403], [1.954, 1.96, 18.403], [5.876, 5.879, 18.424], [5.876, 1.954, 18.423], [7.847, 5.864, 20.218], [7.848, 1.964, 20.22], [3.905, 5.864, 20.218], [3.906, 1.964, 20.219], [1.954, 3.915, 20.203], [1.954, 7.836, 20.175], [5.874, 3.916, 20.214], [5.874, 7.836, 20.25]]}, "structure_relaxed_in_r2scan": {"lattice_angstrom": [[7.841, 0.0, 0.0], [0.0, 7.841, 0.0], [3.911, -0.003, 37.155]], "species": ["Zn", "Zn", "Zn", "Zn", "V", "V", "V", "V", "Si", "Zn", "Zn", "Zn", "Zn", "Zn", "Zn", "Zn", "Si", "Si", "Zn", "Zn", "Ge", "Ge", "Ge", "Ge", "Si", "Si", "Si", "Si", "Ge", "Ge", "Ge", "Ge", "Si", "Si", "Si", "Si", "Ge", "Ge", "Ge", "Ge", "Si", "Si", "Si", "Si", "Ge", "Ge", "Ge", "Ge", "Si", "Si", "Si", "Si", "Ge", "Ge", "Ge", "Ge", "Si", "Si", "Si", "Si", "Ge", "Ge", "Ge", "Ge", "Si", "Si", "Si", "Si", "Ge", "Ge", "Ge", "Ge", "Si", "Si", "Si", "Si", "Ge", "Ge", "Ge", "Ge", "V", "Zn", "Si", "Si", "V", "V", "V", "V", "Zn", "Zn", "Zn", "Zn", "Zn", "Zn", "Zn", "Zn", "Zn", "Zn", "Zn", "Zn", "V", "V", "V", "V", "Zn", "Zn", "Zn", "Zn", "Zn", "Zn", "Zn", "Zn", "Zn", "Zn", "Zn", "Zn", "V", "V", "V", "V", "Zn", "Zn", "Zn", "Zn", "Zn", "Zn", "Zn", "Zn", "Zn", "Zn", "Zn", "Zn"], "cartesian_positions_angstrom": [[1.964, 1.98, -15.067], [1.965, 5.861, -15.065], [5.886, 2.017, -15.062], [5.885, 5.824, -15.06], [3.979, 7.84, -15.043], [7.792, 7.838, -15.042], [3.929, 3.921, -14.953], [-0.0, 3.922, -14.951], [5.886, 7.842, -13.478], [1.965, 7.842, -13.355], [3.868, 1.904, -13.292], [0.061, 1.904, -13.294], [3.869, 5.937, -13.29], [0.062, 5.937, -13.29], [1.965, 3.921, -13.214], [5.885, 3.92, -13.206], [7.839, 3.92, -11.796], [3.932, 3.92, -11.796], [4.175, 7.842, -11.731], [7.599, 7.841, -11.731], [3.924, 1.965, -10.414], [3.924, 5.876, -10.415], [7.843, 5.875, -10.414], [7.844, 1.966, -10.415], [1.962, 5.87, -9.045], [1.962, 1.971, -9.044], [5.883, 5.848, -9.032], [5.884, 1.994, -9.032], [5.882, 7.841, -7.668], [1.962, 7.841, -7.657], [1.962, 3.921, -7.638], [5.882, 3.92, -7.61], [3.916, 3.92, -6.238], [3.925, 0.0, -6.257], [0.007, 3.921, -6.238], [-0.002, 0.0, -6.258], [3.921, 5.881, -4.852], [3.921, 1.96, -4.852], [0.0, 5.881, -4.852], [0.0, 1.96, -4.852], [5.881, 1.96, -3.465], [5.881, 5.881, -3.465], [1.96, 1.96, -3.465], [1.96, 5.881, -3.465], [5.881, 3.921, -2.079], [5.881, 0.0, -2.079], [1.96, 3.921, -2.079], [1.96, 0.0, -2.079], [0.0, 0.0, -0.693], [0.0, 3.921, -0.693], [3.921, 0.0, -0.693], [3.921, 3.921, -0.693], [0.0, 1.96, 0.693], [0.0, 5.881, 0.693], [3.921, 1.96, 0.693], [3.921, 5.881, 0.693], [1.96, 5.881, 2.079], [1.96, 1.96, 2.079], [5.881, 5.881, 2.079], [5.881, 1.96, 2.079], [1.96, 0.0, 3.465], [1.96, 3.921, 3.465], [5.881, 0.0, 3.465], [5.881, 3.921, 3.465], [3.921, 3.921, 4.852], [3.921, 0.0, 4.852], [7.841, 3.921, 4.852], [7.841, 0.0, 4.852], [3.919, 5.88, 6.23], [3.921, 1.959, 6.235], [7.839, 5.881, 6.249], [7.841, 1.96, 6.241], [1.969, 5.874, 7.668], [5.868, 5.876, 7.67], [5.883, 1.956, 7.69], [1.959, 1.956, 7.689], [1.987, 3.93, 9.259], [5.847, 7.824, 9.257], [5.846, 3.931, 9.257], [1.987, 7.825, 9.256], [3.916, 5.881, 9.189], [7.837, 5.877, 9.566], [7.836, 1.956, 9.561], [3.917, 1.959, 9.555], [3.916, 7.844, 11.038], [3.917, 3.911, 11.042], [7.837, 0.098, 11.088], [7.837, 3.814, 11.088], [5.815, 5.876, 11.251], [2.018, 5.876, 11.251], [1.956, 1.956, 11.377], [5.877, 1.956, 11.377], [7.837, 5.877, 12.952], [3.916, 5.877, 13.007], [5.872, 7.809, 13.026], [1.961, 7.809, 13.027], [5.872, 3.944, 13.029], [1.96, 3.944, 13.028], [3.916, 1.955, 13.045], [7.837, 1.956, 13.084], [7.836, 3.934, 14.827], [7.836, 7.818, 14.827], [3.917, 3.927, 14.832], [3.917, 7.827, 14.833], [1.95, 5.877, 14.812], [1.959, 1.956, 14.821], [5.882, 5.878, 14.813], [5.873, 1.954, 14.821], [7.835, 5.875, 16.636], [7.834, 1.958, 16.637], [3.918, 5.875, 16.641], [3.918, 1.957, 16.638], [1.955, 3.919, 16.639], [1.955, 7.835, 16.645], [5.877, 3.919, 16.642], [5.877, 7.835, 16.648], [7.833, 3.916, 18.468], [7.831, 7.838, 18.462], [3.919, 3.919, 18.469], [3.92, 7.835, 18.461], [1.955, 5.872, 18.461], [1.955, 1.961, 18.46], [5.876, 5.875, 18.475], [5.876, 1.958, 18.474], [7.84, 5.864, 20.305], [7.84, 1.97, 20.305], [3.912, 5.863, 20.305], [3.912, 1.969, 20.304], [1.956, 3.917, 20.283], [1.956, 7.838, 20.239], [5.875, 3.917, 20.3], [5.875, 7.837, 20.299]]}}, {"contact_face": "(100)", "contact_strains_percent": [3.7, 3.7], "area_angstrom2": 76.9, "formula": "Ge47Si40V20Zn71", "electron_barrier_eV": 0.9, "hole_barrier_eV": 0.13, "interface_energy_J_per_m2": 1.0, "k_mesh": [4, 4, 1], "largest_force_eV_per_angstrom": 0.073, "relaxation_settled": true, "thickest_mixed_layer_angstrom": 1.9, "contact_atoms": 91, "contact_atoms_over_3.6_angstrom_from_the_semiconductors": 60, "structure_from_the_learned_potential": {"lattice_angstrom": [[3.921, 7.841, 0.0], [-7.841, 3.921, 0.0], [0.872, -3.599, 41.512]], "species": ["V", "V", "Zn", "V", "V", "Zn", "Zn", "V", "Zn", "Zn", "Ge", "Zn", "Zn", "Zn", "Zn", "Zn", "Zn", "Zn", "Zn", "Zn", "Zn", "Zn", "Ge", "Ge", "Ge", "Ge", "Ge", "Si", "Si", "Si", "Si", "Si", "Ge", "Ge", "Ge", "Ge", "Ge", "Si", "Si", "Si", "Si", "Si", "Ge", "Ge", "Ge", "Ge", "Ge", "Si", "Si", "Si", "Si", "Si", "Ge", "Ge", "Ge", "Ge", "Ge", "Si", "Si", "Si", "Si", "Si", "Ge", "Ge", "Ge", "Ge", "Ge", "Si", "Si", "Si", "Si", "Si", "Ge", "Ge", "Ge", "Ge", "Ge", "Si", "Si", "Si", "Si", "Si", "Ge", "Ge", "Ge", "Ge", "Ge", "Si", "Si", "Si", "Si", "Si", "Ge", "Ge", "Ge", "Ge", "Ge", "Si", "Si", "Si", "Si", "Si", "Ge", "Ge", "Ge", "Ge", "Ge", "Zn", "Zn", "Zn", "Zn", "Zn", "Zn", "Zn", "Zn", "Zn", "Zn", "Ge", "Zn", "Zn", "V", "Zn", "Zn", "V", "V", "V", "V", "Zn", "Zn", "Zn", "Zn", "Zn", "Zn", "Zn", "Zn", "Zn", "Zn", "Zn", "V", "V", "V", "V", "V", "Zn", "Zn", "Zn", "Zn", "Zn", "Zn", "Zn", "Zn", "Zn", "Zn", "Zn", "Zn", "Zn", "Zn", "Zn", "V", "V", "V", "V", "V", "Zn", "Zn", "Zn", "Zn", "Zn", "Zn", "Zn", "Zn", "Zn", "Zn", "Zn", "Zn", "Zn", "Zn", "Zn"], "cartesian_positions_angstrom": [[-5.749, 6.025, -14.772], [-0.273, 5.195, -14.748], [-0.602, 2.442, -14.746], [2.864, 7.559, -14.686], [-3.357, 2.965, -14.644], [0.131, 7.991, -14.644], [-3.029, 5.695, -14.646], [-2.588, 8.402, -14.618], [-5.323, 8.766, -14.591], [-2.254, 11.122, -14.539], [-1.622, 4.079, -13.003], [1.758, 9.096, -12.938], [-7.398, 4.94, -12.847], [-1.357, 6.832, -12.845], [1.033, 3.605, -12.875], [1.268, 6.404, -12.831], [-1.002, 9.563, -12.789], [-4.77, 4.699, -12.878], [-4.03, 7.204, -12.745], [-3.769, 9.914, -12.739], [-5.426, 8.476, -11.04], [-3.322, 3.384, -11.42], [-3.955, 5.798, -10.574], [0.021, 6.673, -10.494], [0.003, 1.294, -10.416], [-3.835, 10.471, -10.3], [-0.083, 9.198, -10.23], [-1.936, 1.874, -9.06], [-1.967, 5.953, -9.187], [1.931, 6.027, -9.029], [-5.884, 5.812, -9.1], [-1.988, 9.81, -8.918], [-1.912, 3.946, -7.77], [1.919, 3.925, -7.732], [-2.055, 7.807, -7.618], [-5.79, 3.944, -7.576], [1.965, 7.88, -7.502], [-0.059, 7.838, -6.231], [-3.829, 3.929, -6.253], [-3.995, 7.834, -6.251], [0.055, 0.002, -6.215], [-0.008, 3.924, -6.288], [-3.921, 1.96, -4.852], [-3.921, 5.881, -4.852], [-3.921, 9.802, -4.852], [0.0, 1.96, -4.852], [0.0, 5.881, -4.852], [1.96, 5.881, -3.465], [-1.96, 1.96, -3.465], [-1.96, 5.881, -3.465], [-1.96, 9.802, -3.465], [-5.881, 5.881, -3.465], [1.96, 7.841, -2.079], [-1.96, 3.921, -2.079], [-1.96, 7.841, -2.079], [-5.881, 3.921, -2.079], [1.96, 3.921, -2.079], [-3.921, 7.841, -0.693], [0.0, 0.0, -0.693], [0.0, 3.921, -0.693], [0.0, 7.841, -0.693], [-3.921, 3.921, -0.693], [-3.921, 9.802, 0.693], [0.0, 1.96, 0.693], [0.0, 5.881, 0.693], [-3.921, 1.96, 0.693], [-3.921, 5.881, 0.693], [-1.96, 5.881, 2.079], [-1.96, 9.802, 2.079], [-5.881, 5.881, 2.079], [1.96, 5.881, 2.079], [-1.96, 1.96, 2.079], [-1.96, 7.841, 3.465], [-5.881, 3.921, 3.465], [1.96, 3.921, 3.465], [1.96, 7.841, 3.465], [-1.96, 3.921, 3.465], [0.0, 3.921, 4.852], [0.0, 7.841, 4.852], [-3.921, 3.921, 4.852], [-3.921, 7.841, 4.852], [0.0, 0.0, 4.852], [0.016, 5.877, 6.237], [-3.925, 1.963, 6.242], [-3.945, 5.886, 6.251], [-3.922, 9.799, 6.244], [0.015, 1.952, 6.252], [-1.96, 5.924, 7.591], [-1.956, 1.896, 7.616], [-1.968, 9.894, 7.639], [1.969, 5.788, 7.65], [-5.891, 5.889, 7.701], [-1.959, 3.915, 8.89], [-1.974, 7.922, 8.956], [1.992, 7.734, 9.003], [-5.901, 3.967, 9.152], [-5.899, 7.804, 9.17], [-0.006, 7.778, 10.317], [-3.817, 3.943, 10.413], [-0.147, 3.913, 10.457], [-3.844, 7.854, 10.472], [3.855, 7.826, 10.563], [-3.283, 1.874, 11.577], [-0.635, 5.913, 11.712], [-3.235, 5.892, 11.734], [-0.76, 1.979, 11.846], [-3.824, 9.761, 11.947], [-1.427, 10.33, 12.737], [2.558, 5.678, 14.017], [-0.107, 5.97, 14.075], [0.22, 8.736, 14.118], [-0.563, 3.19, 14.138], [-0.991, 0.517, 14.152], [-2.982, 6.25, 14.164], [-2.736, 8.89, 14.202], [-3.249, 3.649, 14.235], [-5.561, 6.805, 14.264], [-6.053, 4.19, 14.306], [-1.339, 7.482, 15.862], [1.011, 4.429, 15.857], [1.388, 7.158, 15.929], [-3.759, 10.631, 15.945], [-2.135, 2.036, 15.959], [-4.946, 2.463, 15.966], [-1.71, 4.757, 16.001], [0.657, 1.622, 16.034], [-4.086, 7.914, 16.068], [-4.415, 5.2, 16.075], [-6.055, 3.981, 17.825], [-0.547, 3.214, 17.784], [-2.868, 6.356, 17.814], [2.542, 5.578, 17.784], [0.202, 8.707, 17.752], [-0.96, 0.456, 17.776], [-3.309, 3.582, 17.79], [-5.671, 6.756, 17.807], [-0.156, 5.963, 17.773], [-2.506, 9.094, 17.788], [0.61, 1.641, 19.605], [-1.728, 4.774, 19.594], [-4.088, 7.924, 19.592], [1.393, 7.143, 19.594], [-4.871, 2.421, 19.614], [-3.707, 10.658, 19.601], [-2.131, 2.033, 19.586], [-4.476, 5.174, 19.6], [1.004, 4.394, 19.599], [-1.335, 7.532, 19.6], [-6.048, 3.996, 21.415], [-0.56, 3.215, 21.406], [-2.908, 6.351, 21.402], [2.573, 5.564, 21.404], [0.228, 8.704, 21.411], [-0.956, 0.468, 21.41], [-3.299, 3.606, 21.411], [-5.659, 6.743, 21.406], [-0.167, 5.955, 21.403], [-2.523, 9.088, 21.412], [0.612, 1.651, 23.214], [-1.723, 4.792, 23.218], [-4.096, 7.909, 23.215], [1.392, 7.125, 23.207], [-4.865, 2.422, 23.222], [-3.7, 10.652, 23.217], [-2.131, 2.046, 23.22], [-4.475, 5.18, 23.215], [1.002, 4.394, 23.233], [-1.34, 7.516, 23.218], [-6.035, 4.002, 24.999], [-0.572, 3.227, 25.043], [-2.899, 6.341, 25.042], [2.559, 5.568, 25.04], [0.229, 8.685, 25.032], [-0.971, 0.464, 24.992], [-3.286, 3.637, 25.022], [-5.656, 6.737, 25.027], [-0.163, 5.981, 25.073], [-2.521, 9.045, 25.005]]}, "structure_relaxed_in_r2scan": {"lattice_angstrom": [[3.921, 7.841, 0.0], [-7.841, 3.921, 0.0], [0.882, -3.576, 41.543]], "species": ["V", "V", "Zn", "V", "V", "Zn", "Zn", "V", "Zn", "Zn", "Ge", "Zn", "Zn", "Zn", "Zn", "Zn", "Zn", "Zn", "Zn", "Zn", "Zn", "Zn", "Ge", "Ge", "Ge", "Ge", "Ge", "Si", "Si", "Si", "Si", "Si", "Ge", "Ge", "Ge", "Ge", "Ge", "Si", "Si", "Si", "Si", "Si", "Ge", "Ge", "Ge", "Ge", "Ge", "Si", "Si", "Si", "Si", "Si", "Ge", "Ge", "Ge", "Ge", "Ge", "Si", "Si", "Si", "Si", "Si", "Ge", "Ge", "Ge", "Ge", "Ge", "Si", "Si", "Si", "Si", "Si", "Ge", "Ge", "Ge", "Ge", "Ge", "Si", "Si", "Si", "Si", "Si", "Ge", "Ge", "Ge", "Ge", "Ge", "Si", "Si", "Si", "Si", "Si", "Ge", "Ge", "Ge", "Ge", "Ge", "Si", "Si", "Si", "Si", "Si", "Ge", "Ge", "Ge", "Ge", "Ge", "Zn", "Zn", "Zn", "Zn", "Zn", "Zn", "Zn", "Zn", "Zn", "Zn", "Ge", "Zn", "Zn", "V", "Zn", "Zn", "V", "V", "V", "V", "Zn", "Zn", "Zn", "Zn", "Zn", "Zn", "Zn", "Zn", "Zn", "Zn", "Zn", "V", "V", "V", "V", "V", "Zn", "Zn", "Zn", "Zn", "Zn", "Zn", "Zn", "Zn", "Zn", "Zn", "Zn", "Zn", "Zn", "Zn", "Zn", "V", "V", "V", "V", "V", "Zn", "Zn", "Zn", "Zn", "Zn", "Zn", "Zn", "Zn", "Zn", "Zn", "Zn", "Zn", "Zn", "Zn", "Zn"], "cartesian_positions_angstrom": [[-5.779, 6.007, -14.776], [-0.287, 5.168, -14.692], [-0.618, 2.422, -14.748], [2.827, 7.545, -14.657], [-3.343, 2.93, -14.599], [0.122, 7.969, -14.628], [-3.052, 5.669, -14.662], [-2.601, 8.366, -14.604], [-5.329, 8.74, -14.597], [-2.265, 11.104, -14.566], [-1.645, 4.088, -12.997], [1.769, 9.059, -12.858], [-7.413, 4.906, -12.846], [-1.404, 6.875, -12.805], [1.042, 3.54, -12.839], [1.269, 6.396, -12.794], [-1.032, 9.544, -12.795], [-4.786, 4.668, -12.89], [-4.072, 7.163, -12.738], [-3.775, 9.908, -12.75], [-5.388, 8.523, -11.054], [-3.358, 3.316, -11.457], [-3.939, 5.746, -10.573], [0.04, 6.652, -10.469], [-0.002, 1.351, -10.401], [-3.828, 10.499, -10.303], [-0.076, 9.17, -10.195], [-1.932, 1.888, -9.029], [-1.955, 5.945, -9.174], [1.954, 6.052, -9.001], [-5.87, 5.821, -9.098], [-1.99, 9.814, -8.911], [-1.909, 3.953, -7.748], [1.932, 3.928, -7.726], [-2.052, 7.807, -7.616], [-5.796, 3.952, -7.578], [1.972, 7.897, -7.484], [-0.058, 7.84, -6.227], [-3.837, 3.932, -6.248], [-3.986, 7.836, -6.246], [0.06, 0.003, -6.207], [0.001, 3.924, -6.28], [-3.921, 1.96, -4.852], [-3.921, 5.881, -4.852], [-3.921, 9.802, -4.852], [0.0, 1.96, -4.852], [0.0, 5.881, -4.852], [1.96, 5.881, -3.465], [-1.96, 1.96, -3.465], [-1.96, 5.881, -3.465], [-1.96, 9.802, -3.465], [-5.881, 5.881, -3.465], [1.96, 7.841, -2.079], [-1.96, 3.921, -2.079], [-1.96, 7.841, -2.079], [-5.881, 3.921, -2.079], [1.96, 3.921, -2.079], [-3.921, 7.841, -0.693], [0.0, 0.0, -0.693], [0.0, 3.921, -0.693], [0.0, 7.841, -0.693], [-3.921, 3.921, -0.693], [-3.921, 9.802, 0.693], [0.0, 1.96, 0.693], [0.0, 5.881, 0.693], [-3.921, 1.96, 0.693], [-3.921, 5.881, 0.693], [-1.96, 5.881, 2.079], [-1.96, 9.802, 2.079], [-5.881, 5.881, 2.079], [1.96, 5.881, 2.079], [-1.96, 1.96, 2.079], [-1.96, 7.841, 3.465], [-5.881, 3.921, 3.465], [1.96, 3.921, 3.465], [1.96, 7.841, 3.465], [-1.96, 3.921, 3.465], [0.0, 3.921, 4.852], [0.0, 7.841, 4.852], [-3.921, 3.921, 4.852], [-3.921, 7.841, 4.852], [0.0, 0.0, 4.852], [0.013, 5.878, 6.236], [-3.934, 1.96, 6.24], [-3.943, 5.887, 6.245], [-3.922, 9.798, 6.238], [0.014, 1.953, 6.248], [-1.964, 5.918, 7.59], [-1.962, 1.894, 7.604], [-1.976, 9.871, 7.64], [1.969, 5.796, 7.639], [-5.886, 5.89, 7.685], [-1.975, 3.904, 8.88], [-1.983, 7.904, 8.968], [1.988, 7.74, 8.991], [-5.908, 3.962, 9.123], [-5.902, 7.808, 9.145], [-0.007, 7.757, 10.308], [-3.839, 3.93, 10.393], [-0.153, 3.925, 10.425], [-3.866, 7.84, 10.474], [3.864, 7.832, 10.534], [-3.252, 1.852, 11.552], [-0.624, 5.903, 11.712], [-3.249, 5.863, 11.725], [-0.751, 1.985, 11.811], [-3.814, 9.768, 11.926], [-1.401, 10.318, 12.694], [2.583, 5.698, 14.018], [-0.105, 5.991, 14.075], [0.214, 8.728, 14.095], [-0.607, 3.235, 14.089], [-1.059, 0.497, 14.07], [-2.959, 6.274, 14.16], [-2.708, 8.911, 14.195], [-3.232, 3.706, 14.111], [-5.512, 6.807, 14.199], [-6.046, 4.159, 14.31], [-1.336, 7.492, 15.87], [1.022, 4.434, 15.841], [1.403, 7.173, 15.912], [-3.745, 10.637, 15.951], [-2.141, 2.042, 15.925], [-4.914, 2.499, 15.92], [-1.714, 4.733, 15.965], [0.666, 1.642, 15.932], [-4.1, 7.912, 16.034], [-4.406, 5.202, 16.069], [-6.063, 3.994, 17.817], [-0.538, 3.205, 17.765], [-2.861, 6.362, 17.803], [2.543, 5.582, 17.779], [0.199, 8.717, 17.742], [-0.955, 0.478, 17.757], [-3.296, 3.583, 17.785], [-5.68, 6.76, 17.786], [-0.155, 5.968, 17.757], [-2.501, 9.099, 17.77], [0.606, 1.647, 19.606], [-1.72, 4.776, 19.588], [-4.088, 7.926, 19.584], [1.395, 7.151, 19.586], [-4.871, 2.427, 19.608], [-3.707, 10.662, 19.594], [-2.127, 2.036, 19.587], [-4.472, 5.18, 19.593], [1.005, 4.398, 19.594], [-1.333, 7.533, 19.598], [-6.049, 3.998, 21.421], [-0.562, 3.222, 21.412], [-2.908, 6.35, 21.408], [2.571, 5.569, 21.409], [0.231, 8.709, 21.419], [-0.957, 0.472, 21.417], [-3.297, 3.61, 21.416], [-5.655, 6.746, 21.41], [-0.162, 5.963, 21.41], [-2.523, 9.095, 21.414], [0.611, 1.661, 23.23], [-1.72, 4.798, 23.234], [-4.098, 7.909, 23.23], [1.394, 7.129, 23.232], [-4.866, 2.427, 23.246], [-3.698, 10.652, 23.23], [-2.133, 2.05, 23.236], [-4.474, 5.18, 23.231], [1.003, 4.396, 23.242], [-1.34, 7.52, 23.233], [-6.049, 4.009, 25.022], [-0.567, 3.232, 25.074], [-2.904, 6.342, 25.072], [2.555, 5.56, 25.064], [0.224, 8.68, 25.061], [-0.968, 0.474, 25.014], [-3.286, 3.644, 25.044], [-5.666, 6.732, 25.057], [-0.156, 5.986, 25.103], [-2.528, 9.04, 25.03]]}}, {"contact_face": "(110)", "contact_strains_percent": [3.7, -2.2], "area_angstrom2": 61.5, "formula": "Ge31Si34V16Zn48", "electron_barrier_eV": 0.69, "hole_barrier_eV": 0.35, "interface_energy_J_per_m2": 1.15, "rough_electron_barriers_at_the_semiconductors_upper_and_lower_faces_from_the_field_in_its_middle_eV": [0.59, 0.78], "depth_of_the_deepest_atom_whose_bonding_differs_from_the_bulks_angstrom": 5.5, "k_mesh": [6, 2, 1], "largest_force_eV_per_angstrom": 0.08, "relaxation_settled": true, "thickest_mixed_layer_angstrom": 1.4, "contact_atoms": 64, "contact_atoms_over_3.6_angstrom_from_the_semiconductors": 38, "structure_from_the_learned_potential": {"lattice_angstrom": [[3.921, 3.921, 0.0], [-7.841, 7.841, 0.0], [-2.03, -0.11, 36.625]], "species": ["Zn", "Zn", "Zn", "Zn", "Zn", "Zn", "Zn", "V", "V", "Zn", "Zn", "V", "Si", "Si", "Zn", "Zn", "Zn", "Zn", "Si", "Si", "Zn", "Ge", "Ge", "Ge", "Ge", "Si", "Si", "Si", "Si", "Ge", "Ge", "Ge", "Ge", "Si", "Si", "Si", "Si", "Ge", "Ge", "Ge", "Ge", "Si", "Si", "Si", "Si", "Ge", "Ge", "Ge", "Ge", "Si", "Si", "Si", "Si", "Ge", "Ge", "Ge", "Ge", "Si", "Si", "Si", "Si", "Ge", "Ge", "Ge", "Ge", "Si", "Si", "Si", "Si", "Ge", "Ge", "Ge", "Ge", "Si", "Si", "Si", "Si", "Ge", "Ge", "Ge", "V", "Zn", "Si", "Zn", "Zn", "Zn", "Si", "V", "Zn", "V", "V", "Zn", "Zn", "Zn", "Zn", "Zn", "Zn", "Zn", "Zn", "Zn", "Zn", "Zn", "V", "V", "V", "Zn", "Zn", "Zn", "Zn", "Zn", "Zn", "Zn", "Zn", "Zn", "V", "V", "V", "Zn", "Zn", "Zn", "Zn", "Zn", "Zn", "Zn", "Zn", "Zn", "V", "V", "V"], "cartesian_positions_angstrom": [[-3.482, 9.591, -15.807], [1.692, 4.394, -15.765], [-0.296, 2.396, -15.737], [-5.451, 7.604, -15.727], [-2.878, 5.028, -15.546], [-0.916, 6.969, -15.536], [0.102, 0.119, -14.52], [2.08, 2.116, -14.494], [-0.568, 4.562, -14.26], [-2.573, 2.669, -14.235], [-5.153, 5.355, -14.228], [-3.252, 7.425, -14.2], [-3.662, 9.638, -13.197], [1.626, 4.172, -13.169], [-5.694, 7.7, -13.077], [-0.214, 2.164, -13.072], [-2.848, 4.934, -12.831], [-0.982, 6.938, -12.806], [-3.576, 7.378, -11.812], [-0.328, 4.394, -11.78], [3.679, 3.896, -11.723], [-3.869, 9.556, -10.506], [-0.076, 2.172, -10.464], [-3.812, 5.447, -10.355], [-0.08, 6.311, -10.319], [1.954, 1.959, -9.156], [-1.931, 9.736, -9.086], [-1.986, 2.041, -9.027], [-1.957, 5.882, -8.9], [-5.893, 7.835, -7.72], [1.979, 3.918, -7.707], [-2.002, 7.865, -7.575], [-1.922, 3.918, -7.547], [3.925, 3.919, -6.281], [0.053, 3.912, -6.235], [-3.928, 3.924, -6.228], [-3.97, 7.851, -6.243], [0.0, 1.96, -4.852], [0.0, 5.881, -4.852], [-3.921, 5.881, -4.852], [-3.921, 9.802, -4.852], [-1.96, 9.802, -3.465], [1.96, 1.96, -3.465], [-1.96, 1.96, -3.465], [-1.96, 5.881, -3.465], [-5.881, 7.841, -2.079], [1.96, 3.921, -2.079], [-1.96, 3.921, -2.079], [-1.96, 7.841, -2.079], [-3.921, 3.921, -0.693], [-3.921, 7.841, -0.693], [3.921, 3.921, -0.693], [0.0, 3.921, -0.693], [-3.921, 5.881, 0.693], [-3.921, 9.802, 0.693], [0.0, 1.96, 0.693], [0.0, 5.881, 0.693], [-1.96, 1.96, 2.079], [-1.96, 5.881, 2.079], [-5.881, 5.881, 2.079], [1.96, 1.96, 2.079], [-1.96, 3.921, 3.465], [-1.96, 7.841, 3.465], [-5.881, 7.841, 3.465], [1.96, 3.921, 3.465], [3.921, 3.921, 4.852], [0.0, 3.921, 4.852], [0.0, 7.841, 4.852], [-3.921, 7.841, 4.852], [0.02, 1.954, 6.231], [-0.128, 5.928, 6.289], [-3.907, 5.882, 6.196], [-3.885, 9.764, 6.281], [-1.874, 9.146, 7.536], [-2.023, 2.16, 7.577], [-5.838, 9.388, 7.675], [-2.111, 6.528, 7.714], [2.077, 3.892, 8.834], [-5.41, 7.22, 8.91], [-2.23, 4.306, 8.859], [-0.042, 2.163, 9.063], [-1.041, 8.641, 10.046], [-2.945, 6.75, 10.22], [-3.629, 11.5, 10.263], [-5.6, 9.474, 10.342], [1.46, 6.085, 10.344], [-0.291, 4.239, 10.367], [-5.137, 7.133, 11.455], [-3.255, 9.134, 11.449], [-2.632, 4.6, 11.482], [-0.065, 2.052, 11.567], [-0.696, 6.542, 11.543], [1.991, 3.914, 11.675], [-3.544, 11.417, 12.861], [-0.997, 8.815, 12.845], [-5.53, 9.442, 12.898], [1.59, 6.243, 12.934], [-2.935, 6.869, 12.919], [-0.358, 4.29, 12.954], [0.004, 1.965, 14.24], [-2.637, 4.593, 14.235], [-5.217, 7.179, 14.213], [1.971, 3.917, 14.242], [-0.681, 6.567, 14.263], [-3.244, 9.135, 14.242], [-3.579, 11.435, 15.559], [1.625, 6.222, 15.579], [-0.981, 8.838, 15.583], [-5.54, 9.47, 15.566], [-0.333, 4.265, 15.586], [-2.949, 6.868, 15.596], [1.969, 3.926, 16.891], [-0.664, 6.556, 16.93], [-3.254, 9.15, 16.921], [0.005, 1.965, 16.903], [-2.623, 4.59, 16.921], [-5.218, 7.187, 16.916], [-5.531, 9.466, 18.22], [-0.345, 4.275, 18.234], [-2.95, 6.862, 18.281], [-3.568, 11.427, 18.246], [1.615, 6.232, 18.239], [-0.97, 8.842, 18.276], [-0.001, 1.97, 19.525], [-2.638, 4.602, 19.635], [-5.194, 7.171, 19.638], [1.963, 3.926, 19.524], [-0.693, 6.586, 19.612], [-3.221, 9.118, 19.61]]}, "structure_relaxed_in_r2scan": {"lattice_angstrom": [[3.921, 3.921, 0.0], [-7.841, 7.841, 0.0], [-2.014, -0.086, 36.532]], "species": ["Zn", "Zn", "Zn", "Zn", "Zn", "Zn", "Zn", "V", "V", "Zn", "Zn", "V", "Si", "Si", "Zn", "Zn", "Zn", "Zn", "Si", "Si", "Zn", "Ge", "Ge", "Ge", "Ge", "Si", "Si", "Si", "Si", "Ge", "Ge", "Ge", "Ge", "Si", "Si", "Si", "Si", "Ge", "Ge", "Ge", "Ge", "Si", "Si", "Si", "Si", "Ge", "Ge", "Ge", "Ge", "Si", "Si", "Si", "Si", "Ge", "Ge", "Ge", "Ge", "Si", "Si", "Si", "Si", "Ge", "Ge", "Ge", "Ge", "Si", "Si", "Si", "Si", "Ge", "Ge", "Ge", "Ge", "Si", "Si", "Si", "Si", "Ge", "Ge", "Ge", "V", "Zn", "Si", "Zn", "Zn", "Zn", "Si", "V", "Zn", "V", "V", "Zn", "Zn", "Zn", "Zn", "Zn", "Zn", "Zn", "Zn", "Zn", "Zn", "Zn", "V", "V", "V", "Zn", "Zn", "Zn", "Zn", "Zn", "Zn", "Zn", "Zn", "Zn", "V", "V", "V", "Zn", "Zn", "Zn", "Zn", "Zn", "Zn", "Zn", "Zn", "Zn", "V", "V", "V"], "cartesian_positions_angstrom": [[-3.528, 9.577, -15.733], [1.666, 4.362, -15.711], [-0.31, 2.368, -15.703], [-5.505, 7.594, -15.692], [-2.906, 5.008, -15.538], [-0.94, 6.944, -15.53], [0.077, 0.101, -14.43], [2.05, 2.095, -14.408], [-0.605, 4.559, -14.239], [-2.616, 2.66, -14.211], [-5.171, 5.324, -14.192], [-3.267, 7.408, -14.175], [-3.718, 9.595, -13.124], [1.646, 4.21, -13.141], [-5.679, 7.636, -13.058], [-0.313, 2.195, -13.056], [-2.852, 4.934, -12.822], [-0.995, 6.896, -12.792], [-3.536, 7.358, -11.79], [-0.294, 4.414, -11.776], [3.74, 3.93, -11.743], [-3.848, 9.547, -10.493], [-0.068, 2.224, -10.458], [-3.796, 5.411, -10.342], [-0.083, 6.349, -10.31], [1.959, 1.972, -9.149], [-1.908, 9.726, -9.07], [-1.984, 2.057, -9.028], [-1.946, 5.871, -8.888], [-5.881, 7.837, -7.718], [1.978, 3.933, -7.706], [-1.999, 7.853, -7.567], [-1.914, 3.92, -7.533], [3.928, 3.921, -6.282], [0.058, 3.911, -6.227], [-3.923, 3.924, -6.221], [-3.964, 7.852, -6.238], [0.0, 1.96, -4.852], [0.0, 5.881, -4.852], [-3.921, 5.881, -4.852], [-3.921, 9.802, -4.852], [-1.96, 9.802, -3.465], [1.96, 1.96, -3.465], [-1.96, 1.96, -3.465], [-1.96, 5.881, -3.465], [-5.881, 7.841, -2.079], [1.96, 3.921, -2.079], [-1.96, 3.921, -2.079], [-1.96, 7.841, -2.079], [-3.921, 3.921, -0.693], [-3.921, 7.841, -0.693], [3.921, 3.921, -0.693], [0.0, 3.921, -0.693], [-3.921, 5.881, 0.693], [-3.921, 9.802, 0.693], [0.0, 1.96, 0.693], [0.0, 5.881, 0.693], [-1.96, 1.96, 2.079], [-1.96, 5.881, 2.079], [-5.881, 5.881, 2.079], [1.96, 1.96, 2.079], [-1.96, 3.921, 3.465], [-1.96, 7.841, 3.465], [-5.881, 7.841, 3.465], [1.96, 3.921, 3.465], [3.921, 3.921, 4.852], [0.0, 3.921, 4.852], [0.0, 7.841, 4.852], [-3.921, 7.841, 4.852], [0.035, 1.956, 6.249], [-0.137, 5.923, 6.284], [-3.898, 5.883, 6.178], [-3.903, 9.763, 6.305], [-1.863, 9.077, 7.481], [-2.035, 2.205, 7.584], [-5.84, 9.242, 7.71], [-2.111, 6.579, 7.678], [2.126, 3.955, 8.846], [-5.357, 7.088, 8.959], [-2.271, 4.383, 8.879], [0.025, 2.246, 9.041], [-1.084, 8.64, 10.117], [-2.964, 6.792, 10.211], [-3.618, 11.513, 10.218], [-5.563, 9.491, 10.279], [1.484, 6.129, 10.323], [-0.315, 4.27, 10.351], [-5.185, 7.185, 11.464], [-3.294, 9.166, 11.449], [-2.642, 4.614, 11.454], [-0.04, 2.04, 11.49], [-0.688, 6.528, 11.54], [1.977, 3.923, 11.62], [-3.572, 11.427, 12.845], [-1.019, 8.826, 12.84], [-5.551, 9.462, 12.877], [1.586, 6.247, 12.917], [-2.959, 6.867, 12.889], [-0.368, 4.274, 12.921], [-0.014, 1.966, 14.208], [-2.654, 4.594, 14.21], [-5.236, 7.182, 14.196], [1.952, 3.928, 14.203], [-0.694, 6.556, 14.22], [-3.269, 9.138, 14.206], [-3.594, 11.437, 15.53], [1.611, 6.223, 15.549], [-0.998, 8.834, 15.556], [-5.561, 9.475, 15.535], [-0.351, 4.261, 15.55], [-2.965, 6.869, 15.56], [1.952, 3.922, 16.862], [-0.68, 6.552, 16.894], [-3.274, 9.148, 16.892], [-0.014, 1.964, 16.865], [-2.638, 4.587, 16.894], [-5.236, 7.192, 16.887], [-5.554, 9.469, 18.194], [-0.357, 4.266, 18.202], [-2.964, 6.865, 18.248], [-3.592, 11.433, 18.205], [1.606, 6.223, 18.2], [-0.988, 8.839, 18.244], [-0.019, 1.972, 19.497], [-2.647, 4.593, 19.586], [-5.223, 7.182, 19.596], [1.94, 3.921, 19.508], [-0.693, 6.573, 19.57], [-3.256, 9.129, 19.578]]}}], "notes_on_the_results": {"notes": ["at hole barriers under 0.13 eV the Fermi level is inside r²SCAN's own valence band, whose holes may hold the barrier up", "in 3 of its 4 cells the two crystals have mixed, so the interface isn't abrupt: the barrier there is that of the mixed layer found, and not of the contact's own crystal and face, and the interface energy includes the heat of that reaction, as far as this thin cell and short search let it go", "the search could add or remove atoms at the chemical potentials given, as if from a reservoir, and the interface energy includes what that gained; had the two crystals been their only source, with pure elements left over, the same cells would give 1.00 J/m², or less if those elements reacted in turn"]}, "run_times": ["structure search with the learned potential PET-MAD, 4 runs (129 to 178 atoms): 716 to 1,002 s each on 16 vCPUs (AMD EPYC).", "r²SCAN relaxation in our DFT code, 4 runs (129 to 178 atoms): 107 to 376 s each on 16 vCPUs (AMD EPYC).", "r²SCAN single point in our DFT code (171 atoms): 1,416 s on 16 vCPUs (AMD EPYC).", "r²SCAN single point in our DFT code, 2 runs (129 to 132 atoms): 138 to 266 s each on 16 vCPUs (AMD EPYC, Intel Xeon).", "r²SCAN single point in our DFT code (178 atoms): 185 s on 60 vCPUs (Intel Xeon)."]}